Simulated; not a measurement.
{"formula": "LaPt3P", "space_group": "I4mm", "property": "optical response and colour of a metal", "method": {"name": "r²SCAN", "program": "dft", "known_error": "In our tests on 21 metals, its reflectance near 633 nm missed the measured one by 4 percentage points in the median, but by 19 to 28 in copper, TiN and AuAl₂, and in an earlier test by 38 in VN."}, "notes": ["The spectrum is that of independent particles, without local fields or spin–orbit coupling. The free electrons' damping isn't calculated, but taken as 0.1 eV. The transitions between bands are smeared by 0.1 eV, and their lifetimes, which would smooth peaks and dips, are left out.", "A reflectance is a flat surface's at normal incidence, and the colour is that of its mirror reflection in daylight. They and ε are means over polarisations. The film is free-standing and has that mean ε, and the sunlight is AM1.5G. The sphere is far smaller than the wavelength, and a value for a range is a mean over photon energy. The dip is the lowest clear local minimum from 390 to 750 nm, and its place is only rough.", "r²SCAN misplaces the f levels of La, so the transitions from or to them are unreliable.", "The lowest plasmon is taken as the first energy at which ε₁ rises through zero with an ε₂ under 2, or under 5 if that zero is sharp. The strongest peak of energy loss can lie far higher. Over 8 eV ε₁ often grazes zero, so the plasmon can be many eV wide, and another zero could have counted. Its energy hasn't been tested against measurement."], "values": {"unscreened_plasma_energy_of_free_electrons_eV": 3.7, "least_unscreened_plasma_energy_over_polarisations_eV": 3.59, "polarisation_of_plasmon_and_onset": "none, as they are those of the mean ε", "lowest_plasmon_eV": 14.46, "interband_onset_eV": null, "reflectance_percent": {"450 nm": 48, "550 nm": 37, "633 nm": 49, "650 nm": 52}, "permittivity_at_633_nm": {"ε1": -0.84, "ε2": 11}, "dip_in_reflectance": {"wavelength_nm": 570, "reflectance_percent": 35}, "interband_ε2": {"0.5 eV": 36, "0.75 eV": 44, "1 eV": 38, "1.25 eV": 27, "1.5 eV": 22, "2 eV": 10, "3 eV": 13, "5 eV": 7.4}, "plasmonic_quality_−ε1/ε2_at_633_nm": 0.08, "colour_CIELAB": {"L*": 70, "a*": 4, "b*": -8, "C*": 9}, "sunlight_absorbed_by_an_opaque_piece_percent": 46, "daylight_through_a_10_nm_film_percent": 35, "width_of_hyperbolic_range_eV": 0.0, "absorption_of_a_small_sphere_in_water_um2_per_um3": {"400 to 700 nm": 15, "700 to 1350 nm": 5.9}, "mean_interband_ε2_from_800_to_2500_nm": 34}, "structure": {"cell": {"a": 4.082, "c": 11.003}, "sites": [["La", "2a", 0, 0, 0], ["Pt", "2a", 0, 0, 0.4205], ["Pt", "4b", 0, 0.5, 0.2407], ["P", "2a", 0, 0, 0.6294]], "relaxed_in": "r²SCAN", "starting_structure": "a calculated one from the Alexandria database"}, "ground_state": {"method": "r²SCAN", "program": "dft", "energy_above_hull_meV_per_atom": 33, "magnetic_order": "none"}, "notes_on_the_results": {"notes": ["The free electrons' plasma energy is 3.70 eV (3.6 across c and 3.9 along c). The mean ε₁ first rises through zero at 0.55 eV, but with an ε₂ of 47 that is too damped to count as a plasmon. The lowest zero that is sharp, or has little loss, is the plasmon at 14.46 eV.", "Up to 8 eV, the mean ε₂ of the transitions between bands has local peaks of 44 at 0.8 eV and 20 at 2.6 eV. It is already over 1 at 0.3 eV, the lowest energy that is looked at, so no onset is given. A clear window, in which it stays under 1 just above the plasmon, is looked for only where the plasmon lies under 5 eV.", "At 633 nm, by axis, ε is −4.7 + 11i across c and 7.0 + 11i along c. Depending on the polarisation, it reflects 55% across c and 37% along c, a contrast of 18 points.", "Between 0.5 and 5 eV, a small sphere of it in water absorbs with its most prominent peak at 4.81 eV, where its cross-section for each volume is 61 μm² per μm³ and ε is −1.0 + 7.2i for the polarisation that absorbs most. The sphere's plasmon needs ε₁ near −3.5 and a small ε₂.", "From 0.80 eV to 1.62 eV, ε₁ is negative for one polarisation and positive for another, and that is the widest of several such stretches. But to count as hyperbolic it has to be larger in size than ε₂ in both, and no such range is 0.05 eV wide. Within that stretch it comes nearest at 0.92 eV, where ε is 6.8 + 37i across c and −12 + 53i along c.", "The remaining notes are on the crystal's structure and ground state.", "The crystal lies 33 meV per atom above another structure of this formula, one from our own calculations in space group P4/nmm."]}, "run_times": {"this_property": ["r²SCAN single point with independent-particle optics (5 atoms, 800 k-points, 55 empty bands, k·p interpolation between the k-points): 12 min on 4 vCPUs (AMD EPYC)."]}}